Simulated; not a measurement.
{"formula": "SbOF3", "space_group": "P-1", "property": "band gap under pressure", "method": {"name": "r²SCAN+rVV10, from cells of slightly less and more volume with the shape and atoms relaxed, at 0 K", "program": "dft", "known_error": "In our tests of r²SCAN on nine mostly stiff crystals without moments, the gap's dE/d ln V was on average 1.0 eV from the measured one and its dE/dP 7 meV per GPa, though a soft crystal's error per GPa can be many times that."}, "notes": ["Its molecules, chains or layers are only weakly bound to one another, so the modulus, and any slope per GPa, is rough.", "The slopes leave out spin–orbit coupling, which can change them.", "The remaining notes are on the crystal's structure and ground state.", "The gap of a halide in r²SCAN+rVV10 is typically 25 to 35% too narrow, by our tests."], "caution": "Some of these results are doubtful; see the notes after them.", "structure": {"cell": {"a": 5.428, "b": 7.787, "c": 8.277, "alpha": 95.45, "beta": 115.01, "gamma": 100.42}, "sites": [["Sb", "2i", 0.0284, 0.0281, 0.2103], ["Sb", "2i", 0.0877, 0.3159, 0.5736], ["O", "2i", -0.1288, 0.1097, 0.6031], ["O", "2i", -0.0315, 0.2312, 0.3215], ["F", "2i", -0.0641, 0.1413, -0.0159], ["F", "2i", 0.2336, 0.559, 0.5191], ["F", "2i", 0.184, 0.4475, 0.8003], ["F", "2i", 0.3437, 0.1038, 0.9062], ["F", "2i", 0.4011, 0.1292, 0.2699], ["F", "2i", 0.4458, 0.2766, 0.6463]], "relaxed_in": "r²SCAN+rVV10", "starting_structure": "a calculated one from the Materials Project"}, "values": {"gap_slope_with_pressure_meV_per_GPa": -15.9, "gap_slope_with_log_volume_eV": 0.28, "least_direct_gap_slope_with_log_volume_eV": -0.08, "hydrostatic_bulk_modulus_GPa": 17.3}, "ground_state": {"method": "r²SCAN+rVV10", "program": "dft", "energy_above_hull_meV_per_atom": 33, "band_gap_eV": 3.66, "band_gap_with_spin_orbit_eV": 3.67, "magnetic_order": "none"}, "notes_on_the_results": {"notes": ["With 2% less and more volume (steps of 0.02 in ln V), and the shape and atoms relaxed, the pressure changes by +0.38 and −0.31 GPa, which is a bulk modulus of 17.3 GPa. Each 1% of volume changes a by 0.58%, b by 0.11% and c by 0.07%, and the angles too.", "The r²SCAN+rVV10 gap changes by −5 meV when squeezed and by +6 meV when stretched, so dE/d ln V is 0.28 eV and dE/dP is −15.9 meV per GPa.", "The least direct gap changes by +2 meV when squeezed and by −1 meV when stretched, so its dE/d ln V is −0.08 eV and its dE/dP is 4.7 meV per GPa.", "A slope of under 1 eV in the volume is within the method's error, so even its sign is unsure.", "The remaining notes are on the crystal's structure and ground state.", "The crystal's relaxation moved far from the starting structure.", "Another structure of this formula, one built by analogy with a form of IOF₃, in space group P2_12_12_1, whose strongest bonds, judged by their lengths, form a three-dimensional network, lies 27 meV per atom below the crystal."]}, "run_times": {"this_property": ["r²SCAN+rVV10 relaxation in a fixed cell, 11 runs (20 atoms, 140 k-points): from 36 s (7 steps) to 95 s (6 steps) on 16 vCPUs, summing to 11 min.", "r²SCAN+rVV10 single point with band energies, 3 runs (20 atoms, 40 k-points): from 14 s (bands at 67 k-points) to 31 s (bands at 82 k-points) on 16 vCPUs (Intel Xeon), summing to 64 s.", "Together these used 3.1 vCPU-hours."]}}